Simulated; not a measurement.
{"what": "the Ti 2p and C 1s XPS lines at a defect", "defect": "a vacancy of C", "place": "2.0 Å inside the electrode from interface 1", "stack": "monoclinic HfO₂(001) between Ti₃AlC(001) electrodes", "series": ["XPS lines: The electrode's outermost C site at interface 1, in a stack of monoclinic HfO₂(001) between Ti₃AlC(001) electrodes, by what takes it"], "model": "The clean cell has 276 atoms and an area of 132 Å², with sides of 11.5 and 11.6 Å. It repeats the electrode and the oxide with no vacuum, so it's a shorted capacitor with two interfaces, whose outer planes of metal are 18.8 Å apart. The electrode is 5 atomic planes of cubic antiperovskite Ti₃AlC(001), ending in its planes of Ti and Al, as a stand-in for TiAlC. It's strained by −1.7% and −3.0% in the plane, to fit the oxide, which has r²SCAN's lattice. The oxide has its exact formula, with no further oxygen for the electrode. From interface 1 to 2, its planes of 10 cations have 10, 20, 20, 20, 20, 20 and 10 O atoms before, between and after them. The learned potential PET-MAD annealed its faces from 2200 K, with springs that kept the electrode whole and the layers from mixing. r²SCAN took the lowest of 2 such stacks, tried 14 local disturbances on it (none of the last round lowered it by over 0.06 eV), and relaxed its atoms and period. It is one model, and a real interface has many structures.", "method": "XPS binding energies by ΔSCF in VASP 6.6.1, with plane waves to 420 eV and PAW potentials, in the meta-GGA r²SCAN, the meta-GGA LAK and the GGA PBEsol, each self-consistent. A binding energy is the total energy with one core electron taken from one atom, less the ground state's, with the atoms held. The valence electrons relax about the hole. The hole is spherical and has no spin, and the other core electrons are frozen, so there are no multiplets, spin–orbit splittings, satellites or widths. The structures were relaxed beforehand in our DFT code's r²SCAN. The runs have the one k-point (¼, ¼, 0), 0.2 eV of Gaussian smearing and no spin. The electron goes to the Fermi level, so the cell stays neutral. The hole's periodic images are removed by this study's own model of a Gaussian charge between grounded plates, with the oxide's calculated optical permittivity. The metal's electrons screen the hole, partly on its own atom, whose gain is counted in the bands within about 1 eV of the Fermi level. Holes are made only in the metal and within about 5.5 Å of it, since in so small a cell a further one and its images can pull the oxide's conduction band down to the Fermi level. The defect has the lowest form that a search found near its site, from starts that were built by rule or proposed by learned potentials. It's named as it was built, and its bonds show what it became. Only a few of the added and near atoms have a hole. Most near ones were picked for a bond to an added atom or for the largest change of their potential in our DFT code, so they aren't typical. The Fermi level sets its charge. Its own images are removed by that model too, with the static permittivity and a charge that is fitted to the far atoms' levels. The PAW files are Al_GW, C, Hf_sv_GW, O and Ti_sv. Where mixing didn't settle, a run went on by direct minimisation, and any error from FEXCP is that first try's.", "known_errors": "Against measurements, this study's HSE06 values (r²SCAN's at metals) were off on average by 0.32 eV (28.4%) in 55 shifts of atoms at interfaces or defects (with the right sign in 50 of the 51 of 0.3 eV or more), 0.33 eV (12.1%) in 16 shifts between layers (with the right sign in 16 of the 16 of 0.3 eV or more) and 0.42 eV (42% of a typical shift of 1 eV) in 38 lines counted from another element's or from a metal's Fermi level. Our marks are 25% with nine right signs in ten for each of the first two groups, and 0.5 eV for the third. By those, the first misses. Without GeO₂'s values, whose miss led us to change Ge's PAW file, the first group was 0.29 eV (26.6%) off, and the first misses. 49 more measured values have no calculated one. A measured peak's assignment to a bonding is itself often inferred, and some were measured on another shell, as Ga's and Ge's 3d. As a test of the frozen core, HSE06's shifts between gas molecules were set against all-electron ΔSCF in PySCF: Ti 2p was, in one shift, 0.29 eV (7%) too large; C 1s was, on average over 6 shifts, 0.09 eV (2%) off, mostly too large. The oxide's binding energies include this model's interface dipole, and are probably too high: against 18 measurements, such stacks' barriers for electrons in our DFT code's HSE06 were 0.8 eV off on average (25%) with oxidised interfaces and 1.3 eV (42%) with stoichiometric ones, mostly too low. In r²SCAN, in two stacks on Ru, a 4 × 4 mesh of k-points lowered the metal's line by 0.12 to 0.13 eV, which can be most of a metal atom's shift, and six of the oxide's by up to 0.06 eV (6% of a shift of 1 eV). In four stacks, twice the area moved eight of the oxide's lines by −0.07 to +0.12 eV. It raised most those whose hole draws part of an electron into the oxide, as happens where the barrier is low. ", "notes": ["With spin, our DFT code's r²SCAN gives some of the clean stack's atoms moments of up to 0.7 μB, which these runs lack."], "conventions": "A shift is positive where the binding energy is higher, and counts from a layer's mean line in the clean stack: Ti 2p and C 1s from that of the electrode. A mean line is that of the layer's regular inner atoms, with their mean initial state and the mean screening of up to three of them. In the oxide they are those 3 to 5.5 Å from the metal, which screens them more than it would a thick film, and so unevenly that this zero is uncertain by a few tenths of an eV. A shift's initial-state part is that of the core's Kohn–Sham level in the ground state, and its final-state part is the rest, which comes from how the hole is screened. Each binding energy is calculated as a difference from the same line in a gas, and put on an absolute scale by the measured Ti 2p₃/₂ at 465.4 eV in TiCl₄ (as given in Kahk, Faraday Discuss., 236, 364, 2022) and C 1s at 290.91 eV in CH₄ (as given in Huang, J. Chem. Theory Comput., 20, 7990, 2024). A shift uses no measured value. Bader charges are our DFT code's, in r²SCAN, without the hole. Atoms keep their numbers in the clean stack. A depth counts from the plane that divides two layers, which an interface's own atoms can lie on either side of. Added atoms follow the last. A change is an atom's binding energy with the defect, less its own in the clean stack. Places in Å count from the defect's centre, with z across the layers.", "mean_lines_of_the_clean_stack": [{"line": "Ti 2p", "layer": "electrode", "inner_atoms": 10, "of_which_a_hole_counts_in_the_mean": 1, "shift_eV": "the zero", "Ti 2p₃/₂ binding energy from the Fermi level, eV": {"r²SCAN": 454.18, "LAK": 454.11, "PBEsol": 454.59}, "standard_deviation_of_their_initial_state_shifts_in_PBEsol_eV": 0.14}, {"line": "C 1s", "layer": "electrode", "inner_atoms": 16, "of_which_a_hole_counts_in_the_mean": 1, "shift_eV": "the zero", "C 1s binding energy from the Fermi level, eV": {"r²SCAN": 281.98, "LAK": 282.0, "PBEsol": 282.34}, "standard_deviation_of_their_initial_state_shifts_in_PBEsol_eV": 0.04}], "the_same_atoms_in_the_clean_stack": [{"atom": "Ti84", "place": "in the electrode's outer plane at interface 1", "bonds_angstrom": {"C64": 2.09, "O98": 2.363, "Al89": 2.683, "Al83": 2.959, "Al85": 3.122}, "bader_charge": 1.09, "Ti 2p shift, eV": {"r²SCAN": 0.31, "LAK": 0.33, "PBEsol": 0.28}, "parts_of_PBEsol's_shift_eV": {"initial_state": 0.52, "final_state": -0.24}, "Ti 2p₃/₂ binding energy from the Fermi level, eV": {"r²SCAN": 454.49, "LAK": 454.44, "PBEsol": 454.86}}, {"atom": "C73", "place": "2.0 Å into the electrode from the electrode's outer plane at interface 1", "bonds_angstrom": {"Ti79": 2.029, "Ti72": 2.029, "Ti71": 2.048, "Ti74": 2.057, "Ti50": 2.112, "Ti90": 2.166}, "bader_charge": -2.29, "C 1s shift, eV": {"r²SCAN": 0.03, "LAK": 0.03, "PBEsol": 0.03}, "parts_of_PBEsol's_shift_eV": {"initial_state": 0.04, "final_state": -0.01}, "C 1s binding energy from the Fermi level, eV": {"r²SCAN": 282.01, "LAK": 282.03, "PBEsol": 282.37}}], "with_the_defect": [{"place": "2.0 Å into the electrode from the electrode's outer plane at interface 1", "atoms_with_a_hole": [{"atom": "Ti84", "which": "2.3 Å from the defect's centre", "place": "0.3 Å outside the electrode's outer plane at interface 1", "bonds_angstrom": {"O98": 2.32, "Al89": 2.725, "Ti72": 2.886, "Ti65": 2.959, "Al83": 2.966, "Ti62": 3.002, "Ti63": 3.005, "Al85": 3.069}, "bader_charge": 0.73, "Ti 2p shift, eV": {"r²SCAN": 0.23, "LAK": 0.23, "PBEsol": 0.23}, "parts_of_PBEsol's_shift_eV": {"initial_state": 0.56, "final_state": -0.33}, "Ti 2p₃/₂ binding energy from the Fermi level, eV": {"r²SCAN": 454.41, "LAK": 454.34, "PBEsol": 454.82}, "change_eV": {"r²SCAN": -0.08, "LAK": -0.1, "PBEsol": -0.04}, "parts_of_PBEsol's_change_eV": {"initial_state": 0.04, "final_state": -0.08}}, {"atom": "C73", "which": "4.0 Å from the defect's centre", "place": "2.0 Å into the electrode from the electrode's outer plane at interface 1", "bonds_angstrom": {"Ti71": 2.042, "Ti74": 2.049, "Ti79": 2.075, "Ti72": 2.088, "Ti50": 2.11, "Ti90": 2.16}, "bader_charge": -2.29, "C 1s shift, eV": {"r²SCAN": 0.07, "LAK": 0.06, "PBEsol": 0.08}, "parts_of_PBEsol's_shift_eV": {"initial_state": 0.11, "final_state": -0.03}, "C 1s binding energy from the Fermi level, eV": {"r²SCAN": 282.05, "LAK": 282.07, "PBEsol": 282.42}, "change_eV": {"r²SCAN": 0.04, "LAK": 0.04, "PBEsol": 0.05}, "parts_of_PBEsol's_change_eV": {"initial_state": 0.07, "final_state": -0.02}}], "near_atoms_angstrom": {"Ti63": [1.25, -1.4, 0.05], "Ti72": [-1.38, 1.33, -0.01], "Ti62": [1.4, 1.39, -0.07], "Ti65": [-1.4, -1.39, 0.15], "Ti44": [-0.09, -0.06, -2.14], "Ti84": [-0.04, 0.17, 2.27], "Al83": [2.89, -0.04, 1.8], "Al89": [0.02, 2.86, 1.86], "Al91": [-2.79, 0.08, 2.01], "Al43": [2.84, 0.0, -2.11], "Al49": [0.02, 2.89, -2.09], "Al45": [-0.06, -2.84, -2.15], "Al51": [-2.85, 0.0, -2.14], "Al85": [-0.1, -2.9, 2.11], "C58": [2.77, -2.81, -0.09], "C73": [-2.79, 2.87, 0.02], "C66": [-2.88, -2.83, -0.12]}, "PBEsol's initial-state changes of the near atoms' lines, with no hole, eV": {"Ti63 2p": 0.06, "Ti72 2p": 0.12, "Ti62 2p": 0.03, "Ti65 2p": 0.03, "Ti44 2p": -0.14, "Ti84 2p": 0.04, "Al83 2p": -0.05, "Al89 2p": 0.03, "Al91 2p": -0.04, "Al43 2p": -0.06, "Al49 2p": -0.06, "Al45 2p": -0.04, "Al51 2p": -0.04, "Al85 2p": -0.04, "C58 1s": 0.05, "C73 1s": 0.07, "C66 1s": 0.03}}], "agreement_of_the_functionals_on_the_changes": {"margin": 0.1, "all methods": {"on_each_atom's_sign": {"agree": 0, "disagree": 0, "too_close_to_tell": 2}, "on_each_pair's_order": {"agree": 0, "disagree": 0, "too_close_to_tell": 1}}, "LAK against r²SCAN": {"on_each_atom's_sign": {"agree": 0, "disagree": 0, "too_close_to_tell": 2}, "on_each_pair's_order": {"agree": 1, "disagree": 0}, "mean_difference": -0.01, "mean_absolute_difference_as_percent_of_the_mean_size": null, "mean_absolute_difference_in_changes_between_atoms_as_percent_of_their_mean_size": 16.7}, "PBEsol against r²SCAN": {"on_each_atom's_sign": {"agree": 0, "disagree": 0, "too_close_to_tell": 2}, "on_each_pair's_order": {"agree": 0, "disagree": 0, "too_close_to_tell": 1}, "mean_difference": 0.025, "mean_absolute_difference_as_percent_of_the_mean_size": null, "mean_absolute_difference_in_changes_between_atoms_as_percent_of_their_mean_size": 25.0}}, "median minutes for one hole on 32 CPUs, with each functional starting from the last one's orbitals": {"PBEsol": 16.2, "r²SCAN": 12.9, "LAK": 12.7}, "run_times": ["single points of the ground state in VASP, in PBEsol, then r²SCAN, then LAK, 2 runs (275 to 276 atoms): 3,507 to 4,278 s each on 32 vCPUs (Intel Xeon).", "single points with a core hole in VASP, in PBEsol, then r²SCAN, then LAK, 6 runs (275 to 276 atoms): 2,118 to 5,164 s each on 32 vCPUs (AMD EPYC, Intel Xeon)."]}